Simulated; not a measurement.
{"formula": "Sc6GaSb2", "space_group": "P-62m", "property": "orbital make-up of the electronic states", "method": {"name": "r²SCAN, with Löwdin's projections of the states", "program": "our DFT code", "known_error": "In our tests on 61 crystals, our DFT code and VASP agreed within 0.05 eV on a centre and 1 point on a share nine times in ten, but another choice of orbitals often changes a share by 10 to 60% of itself, and typically moves a centre by 0.1 eV, or by 0.3 for an early metal's d and 0.7 for a metal's p."}, "notes": ["Our DFT code projects the states on free atoms' orbitals, made orthogonal by Löwdin's method, and our own script averages over energy, so counts and shares are approximate.", "A shell's centre is the mean energy of the middle 80% of its filled states, over all its element's atoms, and its marks are the means around their 10% and 90% points. Its count includes its share of the bonds, so a formally empty shell has one too.", "Energies are from the Fermi level, and states are counted down to −17 eV. A shell may have gaps between its marks, so its centre is a mean and needn't be a level. Weight in a distant band can pull a mark far out, and the centre too.", "Densities of states are of both spins, and are converged to about 5%, except beside narrow peaks and in dips. Those at the Fermi level are averaged over about 0.1 eV, so beside a steep edge they take in its tail.", "The rest of the states lies in shells that aren't named, such as most elements' outer s, or in no orbital, as between the atoms. Most metals' empty p shells aren't projected on, so their neighbours' counts and shares take in part of that weight.", "The d shell of Sc is wide enough to take in part of the neighbours' states, so its weight in the filled states and at the Fermi level can be too high.", "These states are calculated without spin–orbit coupling, which would split Sb 5p.", "The remaining notes are on the crystal's structure and ground state.", "r²SCAN can give a metal moments that are too large, or that the real one lacks, and can choose the wrong order."], "structure": {"cell": {"a": 7.584, "c": 4.136}, "sites": [["Sc", "3f", 0.4038, 0, 0], ["Sc", "3g", 0.7598, 0, 0.5], ["Ga", "1a", 0, 0, 0], ["Sb", "2d", "1/3", "2/3", 0.5]], "relaxed_in": "r²SCAN", "starting_structure": "a calculated one from the Alexandria database"}, "values": {"filled_shells": {"Sc 3d": {"electrons_per_atom": 1.9, "centre_eV": -1.65, "lower_mark_eV": -4.8, "upper_mark_eV": -0.3}, "Ga 4s": {"electrons_per_atom": 1.2, "centre_eV": -6.7, "lower_mark_eV": -7.2, "upper_mark_eV": -4.8}, "Ga 4p": {"electrons_per_atom": 2.9, "centre_eV": -1.95, "lower_mark_eV": -3.7, "upper_mark_eV": -1.1}, "Sb 5s": {"electrons_per_atom": 1.6, "centre_eV": -10.24, "lower_mark_eV": -10.7, "upper_mark_eV": -8.7}, "Sb 5p": {"electrons_per_atom": 4.1, "centre_eV": -3.47, "lower_mark_eV": -4.8, "upper_mark_eV": -2.0}}, "states_at_the_fermi_level_per_eV_per_atom": 0.64, "mean_states_per_eV_per_atom_in_ranges_from_the_fermi_level": {"−1.5 to 0 eV": 0.59, "−0.3 to 0 eV": 0.52, "0 to 0.3 eV": 0.86, "0 to 1.5 eV": 0.97}, "shares_at_the_fermi_level_percent": {"Sc 3d": 79, "Ga 4p": 2, "Sb 5p": 2, "Ga 4s": 1, "the rest": 16}, "states_at_the_fermi_level_per_eV_per_atom_of_its_element": {"Sc 3d": 0.76, "Ga 4s": 0.031, "Ga 4p": 0.14, "Sb 5s": 0.002, "Sb 5p": 0.058}}, "ground_state": {"method": "r²SCAN", "program": "our DFT code", "energy_above_hull_meV_per_atom": 0, "magnetic_order": "ferromagnetic"}, "notes_on_the_results": {"notes": ["Within 1.5 eV of the Fermi level the density of states, per eV and atom and averaged over about 0.1 eV, is highest (1.38) at +0.80 eV. Within 1.5 eV of the Fermi level it is lowest (0.36) at −0.55 eV."]}, "run_times": {"this_property": ["Our DFT code, r²SCAN single point with density of states (9 atoms, 324 k-points, 1,600-point k-mesh for the density of states, spin-polarised): 55 s on 16 vCPUs (AMD EPYC)."]}}